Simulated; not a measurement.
{"formula": "SrS2", "space_group": "Immm", "property": "refractive index and optical absorption", "method": {"name": "r²SCAN+rVV10 by independent particles, moved to HSE06's gap, without excitons, local fields, phonons or spin–orbit coupling", "program": "dft", "known_error": "In our tests on 54 crystals with direct gaps over 1.2 eV, it missed the refractive index measured below the gap by 3% on average, while Abbe numbers were about a quarter too high, and absorption near the edge was often only half the measured."}, "notes": ["Local fields, which are strong in a molecule or a molecular ion, would lower the index most along its bonds, and can halve the birefringence.", "The onsets share the error of HSE06's gap. In our tests on 150 semiconductors to which it gave 1 to 4 eV, HSE06 missed the measured gap by 0.3 eV on average, and was up to about 1 eV too narrow in ionic ones.", "Coordinates of k are in the reciprocal axes of the conventional cell."], "caution": "The crystal's structure or ground state is in some doubt; see the notes after the results.", "values": {"refractive_index_at_long_wavelengths": 2.12, "electronic_permittivity": 4.48, "refractive_index_at_589_nm": 2.2, "refractive_index_at_589_nm_by_polarisation": {"along a": 2.52, "along b": 2.01, "along c": 2.04}, "birefringence_at_long_wavelengths": 0.445, "birefringence_at_589_nm": 0.507, "abbe_number": null, "onset_of_direct_absorption_at_1_per_μm_eV": 2.82, "onset_above_band_gap_eV": 1.24, "onset_of_direct_absorption_at_10_per_μm_eV": 5.19, "direct_absorption_at_589_nm_per_μm": 0, "efficiency_of_an_ideal_solar_cell_0.5_μm_thick_by_direct_absorption_percent": 3.1}, "structure": {"cell": {"a": 5.196, "b": 5.313, "c": 5.714}, "sites": [["Sr", "2a", 0, 0, 0], ["S", "4f", 0.2967, 0.5, 0]], "relaxed_in": "r²SCAN+rVV10", "starting_structure": "a calculated one from the Alexandria database"}, "ground_state": {"method": "r²SCAN+rVV10", "program": "dft", "energy_above_hull_meV_per_atom": 76, "magnetic_order": "none"}, "notes_on_the_results": {"notes": ["Every transition is moved up by 0.84 eV, which makes the least direct gap 2.65 eV, as in HSE06. The band gap in HSE06 is 1.58 eV, and without phonons nothing is absorbed between the two.", "The transition across r²SCAN+rVV10's least direct gap, at a point near k = (0.52, 0, 0.01), is weak: its Kane energy 2|p|²/m is 0.18 eV, as a mean over polarisations (0.00 along a, 0.54 along b and 0.00 along c). The first transition at that point whose mean Kane energy is 1 eV or more lies 2.64 eV higher.", "Some polarisation reaches 1 per μm at 2.67 eV, and at 3.28 eV all of them do, a spread of 0.61 eV. By axis, it is first reached at 3.16 eV along a, 2.67 eV along b and 3.28 eV along c. In between, the strongest absorption falls back to 1.4 per μm, at 3.23 eV.", "Up to 10 eV, the mean ε₂, smoothed by 0.1 eV, has 5 peaks, of which the lowest in energy and the most prominent are 0.81 at 4.0 eV, 7.3 at 5.8 eV, 7.2 at 6.8 eV and 5.1 at 9.8 eV.", "The mean index rises by 0.0726 from 656 to 486 nm, for an Abbe number of 16.5, which doesn't count, since the crystal absorbs at or near those wavelengths.", "Sunlight (AM1.5G) offers 26.2 mA/cm² above the band gap of 1.58 eV, of which a film 500 nm thick on a mirror, with no reflection at its front, absorbs 2.8 by direct transitions. With only the radiative loss of a perfect absorber with that gap, a film's efficiency would be 3.1%. With so indirect a gap a real film also absorbs with a phonon's help, as silicon does, and could be far more efficient.", "The remaining notes are on the crystal's structure and ground state.", "Another structure of this formula, a measured one (COD 2107167) in space group I4/mcm, lies 72 meV per atom below the crystal.", "At its size, the gap in r²SCAN+rVV10 is typically 20 to 40% too narrow, by our tests, and can be under half the real one."]}, "run_times": {"this_property": ["HSE06 single point with band energies (3 atoms, 192 k-points, bands at 6 k-points): 6 s on 16 vCPUs (AMD EPYC).", "r²SCAN+rVV10 single point with independent-particle optics (3 atoms, 432 k-points, 32 bands, k·p interpolation between the k-points): 19 s on 4 vCPUs (Intel Xeon).", "r²SCAN+rVV10 single point with independent-particle optics (3 atoms, 432 k-points, 1 k-point for the optics, 12 empty bands): 8 s on 4 vCPUs (Intel Xeon).", "Together these used 3.4 vCPU-minutes."]}}